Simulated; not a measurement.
{"formula": "Sr3NiOs2O9", "space_group": "P-3m1", "property": "electric field gradients and quadrupole couplings", "method": {"name": "r²SCAN+U (U = 2.4 eV on Ni)", "program": "dft", "known_error": "These runs use the DFT code's usual PAW data, as the ground state did."}, "notes": ["The gradients are for atoms at rest. Vzz is the tensor's principal value of largest size. A coupling is the size of eQVzz/h, for the isotope's tabulated quadrupole moment Q (Stone, IAEA, INDC(NDS)-0833, 2021). A site's number counts its element's sites in the structure's order.", "Spin–orbit coupling is left out, which can move the gradients at and beside Os. In our tests it moved some heavy elements' by next to nothing, and Bi's in Bi₂Se₃ by over half.", "We haven't compared a gradient at Os with measurement, so the known error doesn't cover it.", "The gradients are those of the magnetic state, whose order, uneven filling of the orbitals or slight distortion can give a site a gradient or an asymmetry that the structure's symmetry forbids. Where it makes a site's atoms differ, the largest is given. An NQR line leaves out the hyperfine field of that order, which would split it.", "The gradient at Os depends on how its open d shell is filled, which spin–orbit coupling, left out here, can change. In our tests on four salts of Fe with nearly degenerate d orbitals, the splittings were mostly 1.6 to 3 times too large.", "The remaining notes are on the crystal's structure and ground state.", "With spin–orbit coupling a gap in r²SCAN+U is usually too narrow, so it needn't be nearer the real one than the gap without.", "The magnetic orders were compared without spin–orbit coupling, which is strong on Os, and can change which is lowest.", "r²SCAN+U can choose the wrong magnetic order, or give one to a crystal that really has none."], "caution": "The crystal's structure or ground state is in some doubt; see the notes after the results.", "structure": {"cell": {"a": 5.576, "c": 6.844}, "sites": [["Sr", "1a", 0, 0, 0], ["Sr", "2d", "1/3", "2/3", 0.348], ["Ni", "1b", 0, 0, 0.5], ["Os", "2d", "1/3", "2/3", 0.8331], ["O", "3e", 0.5, 0, 0], ["O", "6i", 0.1708, 0.8292, 0.6729]], "relaxed_in": "r²SCAN+U (U = 2.4 eV on Ni)", "starting_structure": "a calculated one from the Alexandria database"}, "values": {"sites": {"Sr1": {"Vzz_1e21_V_per_m2": -2.06, "asymmetry": 0.0, "isotope": "87Sr", "quadrupole_coupling_size_MHz": 15.2, "highest_NQR_line_MHz": 2.53}, "Sr2": {"Vzz_1e21_V_per_m2": 1.11, "asymmetry": 0.0, "isotope": "87Sr", "quadrupole_coupling_size_MHz": 8.22, "highest_NQR_line_MHz": 1.37}, "Ni": {"Vzz_1e21_V_per_m2": 0.0}, "Os": {"Vzz_1e21_V_per_m2": -1.04, "asymmetry": 0.0, "Vzz_axis": "along c", "isotope": "189Os", "quadrupole_coupling_size_MHz": 21.6, "highest_NQR_line_MHz": 10.8}, "O1": {"Vzz_1e21_V_per_m2": 8.52, "asymmetry": 0.03, "isotope": "17O", "quadrupole_coupling_size_MHz": 5.28, "highest_NQR_line_MHz": 1.58}, "O2": {"Vzz_1e21_V_per_m2": 8.69, "asymmetry": 0.01, "isotope": "17O", "quadrupole_coupling_size_MHz": 5.38, "highest_NQR_line_MHz": 1.61}}}, "ground_state": {"method": "r²SCAN+U", "program": "dft", "energy_above_hull_meV_per_atom": 0, "magnetic_order": "antiferromagnetic"}, "notes_on_the_results": {"notes": ["By Löwdin's projections in the DFT code, Os's d orbitals hold 5.78 electrons, and dxy + dx²−y² − (dxz + dyz)/2 − dz² is −0.01, with z along the axis of Vzz. These counts move charge from anions to cations, so they compare only between sites with like neighbours, and to about 0.03 electron. A positive imbalance makes Vzz more positive, but uneven p orbitals, which aren't counted, often outweigh it.", "At Ni, Vzz is under 0.005 in size, and is counted as zero.", "The remaining notes are on the crystal's structure and ground state.", "The ground state's band edges weren't searched for again with spin–orbit coupling, so its gap with that may be too wide.", "The crystal has moments on Os, which has no U, and in our tests on such compounds the gap in r²SCAN+U was typically a third of HSE06's."]}, "run_times": {"this_property": ["r²SCAN+U single point with electric field gradients (30 atoms, 144 k-points, spin-polarised): 49 s on 4 vCPUs (Intel Xeon).", "r²SCAN+U single point (30 atoms, 144 k-points, spin-polarised): 43 s on 16 vCPUs (Intel Xeon).", "Together these used 15 vCPU-minutes."]}}